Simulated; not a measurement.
{"formula": "TbCoSi", "space_group": "P4/nmm", "property": "plasma frequency and Fermi velocity", "method": {"name": "r²SCAN", "program": "Our DFT code and BoltzTraP2 26.3.1", "known_error": "In our tests on 28 metals, its plasma frequencies missed the measured ones by 13% in the median and were mostly too high, most of all in the magnets Fe and FeSn, at 1.7 and 2.6 times the measured."}, "notes": ["BoltzTraP2 interpolated the bands from 432 irreducible k-points. The sums over the Fermi surface are at 300 K, without spin–orbit coupling, averaged over magnetic domains. The plasma frequency is Drude's, unscreened. All electrons are taken to have one mean free path λ, which isn't calculated. Correlations that make electrons heavier are left out.", "These are the figures of the magnetic order that is given, and can change much with that order.", "The remaining notes are on the crystal's structure and ground state.", "Tb is calculated as trivalent, with its 4f electrons held in the core, so their moment and levels are left out. Its PAW file is pslibrary's, regenerated with an added f projector that was set by agreement with VASP.", "r²SCAN can give a metal moments that are too large, or that the real one lacks, and can choose the wrong order."], "caution": "The crystal's structure or ground state is in some doubt; see the notes after the results.", "values": {"plasma_frequency_eV": 2.27, "rms_fermi_velocity_1e5_m_per_s": 2.93, "resistivity_times_mean_free_path_1e-16_ohm_m2": 31.6, "lowest_plasma_frequency_eV": 1.71, "highest_plasma_frequency_eV": 2.5, "resistivity_times_mean_free_path_along_best_axis_1e-16_ohm_m2": 26.5, "resistivity_times_mean_free_path_along_worst_axis_1e-16_ohm_m2": 51.4}, "structure": {"origin_choice": 2, "cell": {"a": 4.017, "c": 6.541}, "sites": [["Tb", "2c", 0.25, 0.25, 0.3133], ["Co", "2a", 0.75, 0.25, 0], ["Si", "2c", 0.25, 0.25, 0.8154]], "relaxed_in": "r²SCAN", "starting_structure": "a calculated one from the Materials Project"}, "ground_state": {"method": "r²SCAN", "program": "our DFT code", "energy_above_hull_meV_per_atom": 0, "magnetic_order_without_4f_moments": "antiferromagnetic"}, "notes_on_the_results": {"notes": ["The plasma frequency is 2.50 eV in the ab plane and 1.71 along c, with a root mean square of 2.27. On their own k-mesh, these sums have 0.40 states per eV and atom at the Fermi level.", "The resistivity times λ is 26.5 × 10⁻¹⁶ Ω m² in the ab plane and 51.4 along c, with a harmonic mean of 31.6.", "The remaining notes are on the crystal's structure and ground state.", "Learned potentials relaxed some other structures of this formula and put them higher, and DFT didn't calculate them, so one may still be lower.", "In its magnetic order, a distortion strains the crystal by up to 1.0%, which is averaged out in the structure that is given."]}, "run_times": {"this_property": ["Our DFT code, r²SCAN single point with band energies, 5 runs (12 atoms, 420 k-points, spin-polarised): from 31 s (bands at 72 k-points) to 51 s (bands at 320 k-points) on 16 vCPUs (AMD EPYC), summing to 3.5 min.", "BoltzTraP2, band interpolation and Boltzmann transport, 3 runs (12 atoms, 16 bands): from 3 s (72 irreducible k-points) to 4 s (432 irreducible k-points) on 4 vCPUs (AMD EPYC), summing to 10 s.", "Together these used 57 vCPU-minutes."]}}